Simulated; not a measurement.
{"formula": "SrYAgS3", "space_group": "Pnma", "property": "effective masses", "method": {"name": "r²SCAN without spin–orbit coupling or phonons, as the bare bands' conductivity masses, averaged over each edge's carriers at 300 K", "program": "The DFT code and BoltzTraP2 26.3.1", "known_error": "In our tests against HSE06 with spin–orbit coupling, r²SCAN's mean masses were 8% off for the electrons of 12 semiconductors and 13% off for the holes of nine, which were mostly too light."}, "notes": ["A carrier's mass is the harmonic mean over directions.", "The distance to the next band is the least at one k-point, among the states within 0.1 eV of the edge.", "The remaining notes are on the crystal's structure and ground state.", "r²SCAN puts Cu's and Ag's filled d levels too high, so such a compound's gap is typically 0.6 to 1.1 eV too narrow, and can close."], "caution": "The crystal's structure or ground state is in some doubt; see the notes after the results.", "structure": {"cell": {"a": 10.356, "b": 4.039, "c": 13.284}, "sites": [["Ag", "4c", 0.2369, 0.25, 0.2242], ["Sr", "4c", 0.2687, 0.25, 0.5013], ["Y", "4c", 0.0141, 0.25, 0.7446], ["S", "4c", 0.0414, 0.25, 0.115], ["S", "4c", 0.2617, 0.25, 0.8383], ["S", "4c", 0.4267, 0.25, 0.1098]], "relaxed_in": "r²SCAN", "starting_structure": "a calculated one from the Open Quantum Materials Database"}, "values": {"electron_mass_mₑ": 0.78, "electron_masses_by_direction_mₑ": {"along b": 0.46, "along c": 1.1, "along a": 1.3}, "electron_density_of_states_mass_mₑ": 0.85, "effective_density_of_conduction_states_at_300_K_per_cm3": 2e+19, "conduction_bottom_at": "Γ", "distance_to_the_next_conduction_band_eV": 0.16, "hole_mass_mₑ": 1.1, "hole_masses_by_direction_mₑ": {"along b": 0.77, "along a": 1.0, "along c": 2.3}, "hole_density_of_states_mass_mₑ": 1.4, "effective_density_of_valence_states_at_300_K_per_cm3": 4.3e+19, "valence_top_at": "Γ", "distance_to_the_next_valence_band_eV": 0.0}, "ground_state": {"method": "r²SCAN", "program": "dft", "energy_above_hull_meV_per_atom": 29, "magnetic_order": "none"}, "notes_on_the_results": {"notes": ["The remaining notes are on the crystal's structure and ground state.", "Another structure of this formula, one from OQMD in space group C2/m, lies 25 meV per atom below the crystal."]}, "run_times": {"this_property": ["r²SCAN single point with band energies, 6 runs (24 atoms, 20 k-points): from 11 s (bands at 28 k-points) to 78 s (bands at 320 k-points) on 16 vCPUs, summing to 4.4 min.", "BoltzTraP2, band interpolation and Boltzmann transport (24 atoms, 10 bands, 379 irreducible k-points): 7 s on 4 vCPUs (Intel Xeon).", "Together these used 71 vCPU-minutes."]}}